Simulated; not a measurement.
{"formula": "CaNb2O6", "space_group": "Pbcn", "property": "relaxed structure and ground state", "method": {"name": "r²SCAN", "program": "VASP 6.6.1", "in_general": "The crystal is relaxed with density functional theory in VASP, a plane-wave PAW code, using r²SCAN, a meta-GGA functional, with spin. DFT starts from a learned potential's guess (PET-MAD or PET-OMat) where that lies near the starting structure, and from the starting structure too where the guess goes far. A few collinear magnetic orders are tried wherever a moment survives, and the relaxation keeps the starting symmetry unless such an order lowers it. All this is at 0 K, for perfectly ordered crystals, without zero-point energy, spin–orbit coupling, a Hubbard U or long-range dispersion forces. VASP gives the energies, forces and stresses, and our own optimiser moves the atoms and the cell, with the stress corrected for the finite cutoff."}, "structure": {"cell": {"a": 14.998, "b": 5.783, "c": 5.217}, "sites": [["Ca", "4c", 0, 0.2217, 0.25], ["Nb", "8d", 0.1651, 0.3139, 0.7013], ["O", "8d", 0.0883, 0.0987, 0.5953], ["O", "8d", 0.0997, 0.4301, 0.9921], ["O", "8d", 0.2429, 0.3603, 0.3767]], "relaxed_in": "r²SCAN", "starting_structure": "a measured one from the Crystallography Open Database", "before_relaxation": {"space_group": "Pbcn", "cell": {"a": 14.926, "b": 5.752, "c": 5.204}, "sites": [["Ca", "4c", 0, 0.2244, 0.25], ["Nb", "8d", 0.1653, 0.3166, 0.7013], ["O", "8d", 0.0893, 0.0997, 0.596], ["O", "8d", 0.1003, 0.428, 0.9944], ["O", "8d", 0.2424, 0.3649, 0.3734]]}}, "values": {"volume_Å3_per_atom": 12.57, "density_g_per_cm3": 4.73, "formation_energy_eV_per_atom": -3.138, "cohesive_energy_eV_per_atom": 6.66, "band_gap_eV": 4.2, "least_direct_gap_eV": 4.3, "magnetic_order": "none"}, "measured": ["Measured at an unlisted temperature: a = 14.926 Å, b = 5.752 Å and c = 5.204 Å (Cummings and Simonsen, American Mineralogist 55, 90, 1970; COD 9000191). The relaxed volume is 1.3% larger. In the measured cell, the relaxed fractional coordinates put every atom within 0.04 Å of its measured place."], "notes_on_the_results": {"notes": ["Relaxed CaNb₂O₆: space group Pbcn, 36 atoms in the primitive cell, 12.57 Å³ per atom, 4.73 g/cm³", "Neighbours: Ca has 8 O (6 at 2.34 to 2.42 and 2 at 2.81 Å). Nb has 6 O (5 at 1.78 to 2.08 and 1 at 2.40 Å) [NbO₆ octahedron, uneven bonds, angles 71 to 104°]. O1 has 1 Nb at 1.78 Å and 2 Ca at 2.35 and 2.42 Å. O2 has 2 Nb at 1.93 and 2.08 Å (115° apart) and 2 Ca at 2.34 and 2.81 Å. O3 has 3 Nb (1 at 1.94, 1 at 2.07 and 1 at 2.40 Å, the nearest two 136° apart). The shortest Nb–Nb distance is 3.38 Å, Ca–Nb 3.46 Å and Ca–Ca 3.66 Å.", "Formation energy: −3.138 eV per atom, from fcc Ca (space group Fm-3m), bcc Nb (space group Im-3m) and O₂ molecules.", "Cohesive energy: 6.66 eV per atom, from free atoms. The elements' own are Ca 2.09, Nb 6.40, O 2.81.", "Magnetism: no moments survive from a start with parallel spins.", "Band gap (r²SCAN): 4.20 eV, indirect, from a point near k = (0, 0, 0.33) to Γ. The least direct gap is 4.30 eV, at Γ. Here k is in the reciprocal axes of the conventional cell."]}, "run_times": {"this_calculation": ["VASP, r²SCAN single point (36 atoms, 12 k-points, spin-polarised, light settings): 24 min on 4 vCPUs (AMD EPYC).", "VASP, r²SCAN single point (36 atoms, 50 k-points): 7.1 min on 16 vCPUs (Intel Xeon).", "The learned potential PET-OMat, finite-difference Hessian to precondition DFT's relaxation (36 atoms): 17 s on 4 vCPUs (AMD EPYC).", "VASP, r²SCAN relaxation (36 atoms, 12 k-points, 5 steps): 16 min on 16 vCPUs (AMD EPYC).", "VASP, r²SCAN single point with band energies (36 atoms, 24 k-points, bands at 59 k-points): 16 min on 16 vCPUs (Intel Xeon).", "Together these used 12 vCPU-hours."]}}